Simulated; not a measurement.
{"formula": "Bi2Mo3O12", "space_group": "P2_1/c", "property": "point defect", "of": {"defect": "Mo vacancy", "site": ["Mo", "4e", 0.2601, 0.1321, 0.8006]}, "method": {"name": "HSE06 supercell at one k-point, with the atoms held where r²SCAN left them after a search in PBEsol, and corrected for its size", "program": "VASP 6.6.1, with our DFT code for the band gap and the permittivities, and pydefect 0.10.1 for the correction", "known_error": "This sort of defect wasn't checked systematically, but donors' levels deeper than 0.1 eV were 0.3 eV from measured ones on average, and anion vacancies' 0.5 eV."}, "notes": ["Each charge's spin was chosen at a k-point that splits degenerate levels, and in PBEsol unless another came close there, so a higher one may be the true one. Only the nearest neighbours are listed, so longer bonds may be left out.", "In such a compound of Bi and Mo, HSE06's gap may be too wide as well as too narrow, and the levels' depths err with it.", "The remaining notes are on the crystal's structure and ground state.", "With spin–orbit coupling a gap in r²SCAN is usually too narrow, so it needn't be nearer the real one than the gap without."], "caution": "Some of these results are doubtful; see the notes after them.", "structure": {"cell": {"a": 7.709, "b": 11.463, "c": 11.951, "beta": 114.61}, "sites": [["Bi", "4e", 0.09, 0.1294, 0.4181], ["Bi", "4e", 0.2634, 0.6329, 0.7562], ["Mo", "4e", 0.0435, 0.6139, 0.4191], ["Mo", "4e", 0.2601, 0.1321, 0.8006], ["Mo", "4e", 0.4241, 0.6501, 0.1073], ["O", "4e", 0.0444, 0.2087, 0.8007], ["O", "4e", 0.0606, 0.0542, 0.2394], ["O", "4e", 0.1276, 0.2108, 0.0783], ["O", "4e", 0.1345, 0.5493, 0.5777], ["O", "4e", 0.1564, 0.0584, 0.6603], ["O", "4e", 0.2219, 0.6962, 0.1489], ["O", "4e", 0.2319, 0.7043, 0.4328], ["O", "4e", 0.2962, 0.5606, 0.9791], ["O", "4e", 0.3035, 0.0289, 0.9111], ["O", "4e", 0.3754, 0.2069, 0.4284], ["O", "4e", 0.4568, 0.0503, 0.2799], ["O", "4e", 0.4881, 0.185, 0.7973]], "relaxed_in": "r²SCAN", "starting_structure": "a calculated one from the Materials Project"}, "values": {"host_band_gap_eV": 3.68, "stable_charges": null, "transition_levels": [{"charges": "+3/+1", "above_valence_band_eV": null, "below_conduction_band_eV": null}, {"charges": "+1/-1", "above_valence_band_eV": null, "below_conduction_band_eV": null}, {"charges": "-1/-2", "above_valence_band_eV": 1.36, "below_conduction_band_eV": 2.32}, {"charges": "-2/-6", "above_valence_band_eV": 2.67, "below_conduction_band_eV": 1.01}]}, "ground_state": {"method": "r²SCAN", "program": "our DFT code", "energy_above_hull_meV_per_atom": 0, "magnetic_order": "none"}, "notes_on_the_results": {"notes": ["Charges from +4 to −6 were calculated, in a supercell of 136 atoms whose images lie 12.0 Å apart. There, at one mean-value k-point, away from Γ, VASP relaxed 81 defect structures with PBEsol, and then, with r²SCAN, the best at each charge that the defect held. A relaxation stops, often at its first step in the second functional, once it is predicted to gain under 4 meV more in the first or 8 meV in the second, and that gain is counted. One that runs out of steps may have up to 50 meV left. The size correction (after Kumagai and Oba) uses a static permittivity of 18 to 37 by axis. Of three sites it is on the one that is lowest at a charge of −6, by 0.22 and 0.43 eV in PBEsol. Its other charges were started only there, and on another site its levels may differ.", "VASP then ran HSE06 on twelve of the defect's structures and on the perfect cell, with the atoms held. Those are the states that were stable in r²SCAN or might become so, and the hybrid hasn't tested any other charge. The valence-band top is the perfect cell's highest level, moved by r²SCAN's step from its k-point to the true top, and the gap of 3.7 eV is HSE06's by our DFT code. These values leave out spin–orbit coupling, which narrows the ground state's gap by 0.17 eV.", "The study in r²SCAN has these doubts. The closed shell at a charge of 0 came out unstable beside a stable open one, from whose structure it wasn't started. So a lower form or spin of it may have been missed, and its energy and levels aren't settled. The hybrid ran only on its structures, so a level beside a charge of 0 isn't settled here either.", "At a charge of +2 its lowest structure was run only without spin, between two states that have spin. So a lower state there may have been missed, and the level that skips it isn't settled.", "A hybrid can put a charge's structures and spins in another order than r²SCAN does, and tends to favour bonds between anions. So any other one that r²SCAN had relaxed was to be repeated too, if by r²SCAN's differences of energy it would come within 0.2 eV of being stable in HSE06, or within 0.8 eV where it has more such bonds than r²SCAN's choice. That added one run, at a charge of 0. For the charge of 0, a state with one more such bond lies 0.27 eV below the first one that HSE06 ran, and takes its place. r²SCAN had put it about as low as its own choice.", "As the Fermi level rises through the gap, the defect's charge seems to go from +3 to +1, then −1, then −2, then −6. (+3/+1) isn't settled, and came out 0.58 eV above the valence-band top and 3.10 eV below the conduction-band bottom. It takes more than one electron at once (negative U), and there the charge +2 lies 0.45 eV higher. (+1/−1) isn't settled, and came out 1.15 eV above the valence-band top and 2.53 eV below the conduction-band bottom. It takes more than one electron at once (negative U), and there the charge 0 lies 0.32 eV higher. (−1/−2) lies 1.36 eV above the valence-band top and 2.32 eV below the conduction-band bottom. (−2/−6) lies 2.67 eV above the valence-band top and 1.01 eV below the conduction-band bottom.", "At a charge of −6, its 4 nearest O (at first 1.70 to 1.88 Å away) move by up to 0.8 Å outwards. At a charge of −2, with two unpaired electrons and 95% of the atoms' spin on two O, one O atom nearby moves 1.6 Å, into the empty site, and then has 1 O at 1.22 Å. At a charge of −1, with one unpaired electron and 89% of the atoms' spin on two O, one O atom nearby moves 1.8 Å, into the empty site, and then has 2 O at 1.29 to 1.43 Å. At a charge of +1, with one unpaired electron and 83% of the atoms' spin on three O, one O atom nearby moves 2.3 Å, into the empty site, and then has 2 O at 1.31 to 1.50 Å, while one other O atom moves 2.0 Å towards the site, and 4 atoms have between them formed 3 O–O bonds of 1.31 to 1.50 Å. At a charge of +3, with one unpaired electron and 90% of the atoms' spin on two O, one O atom nearby moves 2.0 Å, into the empty site, and then has 2 O at 1.25 to 1.33 Å, and 5 atoms have between them formed 3 O–O bonds of 1.25 to 1.34 Å.", "At a charge of −6, HSE06 leaves a force of 1.6 eV/Å, net of any in the perfect cell, on an atom, so that state might gain up to some tenths of an eV by relaxing.", "At a charge of −4 or above, the vacancy's holes can bond the anions around it in many ways. So further starting structures brought those anions together, or moved one towards the empty site. The most promising new structures, if any, were also relaxed in r²SCAN, and count where it finds them clearly lower. A still lower one isn't ruled out. At a charge of −6 the correction for the cell's size is 2.7 eV. It takes the charge as a point, and hasn't been tested here at so high a charge, so what rests on that state is less sure than usual.", "Another form of this crystal is 1 meV per atom lower, so this one may be unstable to a distortion that this supercell can't hold.", "Separate calculations, on this crystal or similar ones, suggest that, at a charge of −5 or −6, the vacancy may have a lower structure than this search found, in which an atom of another element has left its own site for the empty one. So the values that this is estimated to change most aren't given, and others may be off by some tenths of an eV. The other values and notes are for the structures that were found, which may persist behind a barrier that wasn't calculated.", "The remaining notes are on the crystal's structure and ground state.", "The ground state's band edges weren't searched for again with spin–orbit coupling, so its gap with that may be too wide.", "Without spin–orbit coupling, a wide gap in r²SCAN of an oxide of Bi is typically within about 10% of the measured edge of absorption."]}, "run_times": {"this_property": ["Our DFT code, r²SCAN single point (68 atoms, 12 k-points): 19 s on 16 vCPUs (AMD EPYC).", "Our DFT code, HSE06 single point with band energies (68 atoms, 6 k-points, bands at 3 k-points): 7.0 min on 32 vCPUs (AMD EPYC).", "Our DFT code, r²SCAN single point with band energies (68 atoms, 24 k-points, bands at 4 k-points): 31 s on 16 vCPUs (AMD EPYC).", "Our DFT code, r²SCAN DFPT Γ-point phonons, permittivity and Born charges with their ground state (68 atoms, 20 k-points, further k-points of its own for the field's response): 13 min on 16 vCPUs (AMD EPYC).", "pydefect, finite-size charge corrections, 105 runs: 2 to 9 s each on 4 vCPUs, summing to 5.3 min.", "Its runs, timed or not, include those on the perfect crystal, and the semilocal search for the defect's structures."]}}